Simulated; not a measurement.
{"formula": "Ca3VN3", "space_group": "Cmcm", "property": "phonon spectrum", "method": {"name": "harmonic phonons by finite displacements in r²SCAN", "program": "The DFT code for the forces and phonopy 4.13 for the interpolation, with our own scripts for the force constants and sums", "known_error": "In our tests of r²SCAN on insulators without moments, the highest optical frequency at Γ, without any longitudinal shift, was typically 1.3% from the measured one (91 crystals) and the entropy at 298 K 1.2% (62), with nine in ten within about 6 and 4%, but one soft polar mode was 30% too low."}, "notes": ["The force constants are from frozen waves at 8 distinct wavevectors, on a superlattice that is at least 16 Å across.", "The LO–TO splitting is from Born charges and ε∞ found by perturbation theory with r²SCAN.", "The optical frequencies at Γ are without the shift of the longitudinal modes.", "The sums over the modes are given whether or not the crystal survives to each temperature, and leave out anharmonicity and thermal expansion.", "An instability between the calculated wavevectors could be missed, as could a weak one to a uniform strain.", "The Debye temperature is that of a Debye spectrum with the same mean frequency, and can lie far from the usual one, which rests on the sound waves.", "The dispersion's lines are in the reciprocal axes of the conventional cell, and run from Γ up to the wave that doubles the primitive cell. A point with * is interpolated, which is least sure for the lowest branches, and can make a real mode imaginary. At ζ = 0 the longitudinal modes have their shift for that direction.", "Wavevectors q are in the reciprocal axes of the conventional cell. After ≡ comes the shortest equivalent one."], "values": {"has_imaginary_modes": false, "highest_frequency_cm-1": 831, "optical_frequencies_at_gamma_cm-1": [62, 138, 171, 172, 174, 180, 193, 195, 197, 202, 205, 213, 216, 219, 221, 239, 243, 256, 268, 272, 274, 287, 288, 291, 302, 306, 311, 324, 340, 368, 388, 458, 479, 709, 714, 724, 741, 776, 777], "highest_longitudinal_frequency_at_gamma_cm-1": 827, "frequencies_at_zone_boundary_cm-1": {"q = (1/2, 1/2, 0)": [79, 89, 95, 110, 146, 159, 168, 175, 176, 178, 192, 197, 200, 208, 218, 229, 231, 242, 257, 260, 263, 268, 272, 278, 285, 287, 287, 296, 308, 322, 324, 345, 366, 386, 462, 476, 711, 718, 744, 762, 782, 822], "q = (1, 0, 0) ≡ (0, 1, 0)": [84, 122, 125, 138, 142, 145, 146, 162, 167, 195, 199, 209, 215, 223, 227, 227, 229, 251, 253, 253, 254, 258, 259, 264, 266, 278, 285, 294, 309, 323, 323, 330, 409, 434, 434, 443, 707, 728, 760, 761, 766, 814], "q = (0, 0, 1/2)": [111, 111, 121, 121, 121, 121, 152, 152, 190, 190, 208, 208, 210, 210, 225, 225, 237, 237, 254, 254, 260, 260, 304, 304, 306, 306, 306, 306, 333, 333, 361, 361, 396, 396, 477, 477, 720, 720, 723, 723, 765, 765], "q = (1, 0, 1/2)": [120, 120, 152, 152, 171, 171, 183, 183, 193, 193, 202, 202, 207, 207, 211, 211, 230, 230, 253, 253, 260, 260, 287, 287, 301, 301, 327, 327, 343, 343, 344, 344, 402, 402, 441, 441, 730, 730, 745, 745, 770, 770], "q = (1/2, 1/2, 1/2)": [127, 127, 139, 139, 141, 141, 168, 168, 190, 190, 199, 199, 203, 203, 223, 223, 245, 245, 251, 251, 265, 265, 289, 289, 307, 307, 318, 318, 350, 350, 358, 358, 378, 378, 464, 464, 715, 715, 754, 754, 761, 761]}, "dispersion_cm-1": {"(ζ, 0, 0)": {"ζ = 0": [0, 0, 0, 62, 152, 171, 172, 174, 180, 193, 195, 197, 202, 205, 216, 219, 221, 239, 243, 256, 261, 268, 272, 274, 288, 291, 293, 302, 306, 324, 337, 340, 368, 388, 458, 505, 709, 714, 724, 776, 777, 827], "ζ = 1/2*": [78, 83, 106, 124, 145, 147, 161, 162, 183, 187, 194, 201, 203, 205, 210, 234, 242, 247, 252, 256, 259, 264, 270, 274, 282, 282, 288, 300, 307, 308, 329, 350, 374, 395, 460, 475, 707, 724, 737, 767, 772, 831], "ζ = 1": [84, 122, 125, 138, 142, 145, 146, 162, 167, 195, 199, 209, 215, 223, 227, 227, 229, 251, 253, 253, 254, 258, 259, 264, 266, 278, 285, 294, 309, 323, 323, 330, 409, 434, 434, 443, 707, 728, 760, 761, 766, 814]}, "(0, ζ, 0)": {"ζ = 0": [0, 0, 0, 62, 138, 171, 172, 174, 180, 193, 195, 197, 203, 205, 213, 216, 219, 239, 243, 256, 268, 268, 272, 274, 287, 291, 302, 306, 311, 324, 331, 345, 368, 388, 458, 479, 709, 724, 741, 776, 777, 806], "ζ = 1/2*": [63, 69, 91, 110, 148, 154, 161, 166, 174, 184, 193, 195, 209, 218, 222, 224, 228, 236, 249, 257, 258, 266, 273, 278, 283, 284, 289, 303, 305, 317, 324, 352, 379, 413, 445, 463, 708, 727, 749, 762, 778, 811], "ζ = 1": [84, 122, 125, 138, 142, 145, 146, 162, 167, 195, 199, 209, 215, 223, 227, 227, 229, 251, 253, 253, 254, 258, 259, 264, 266, 278, 285, 294, 309, 323, 323, 330, 409, 434, 434, 443, 707, 728, 760, 761, 766, 814]}, "(0, 0, ζ)": {"ζ = 0": [0, 0, 0, 62, 138, 171, 172, 174, 180, 193, 195, 197, 202, 205, 213, 216, 219, 221, 239, 254, 268, 272, 274, 287, 288, 291, 302, 306, 311, 324, 340, 340, 368, 388, 458, 479, 709, 714, 724, 741, 776, 777], "ζ = 1/4*": [63, 67, 80, 114, 133, 156, 157, 163, 169, 191, 191, 204, 206, 208, 222, 232, 232, 239, 243, 260, 278, 278, 282, 289, 295, 297, 297, 308, 322, 330, 345, 356, 382, 391, 466, 480, 711, 720, 720, 738, 768, 774], "ζ = 1/2": [111, 111, 121, 121, 121, 121, 152, 152, 190, 190, 208, 208, 210, 210, 225, 225, 237, 237, 254, 254, 260, 260, 304, 304, 306, 306, 306, 306, 333, 333, 361, 361, 396, 396, 477, 477, 720, 720, 723, 723, 765, 765]}}, "density_of_states": {"bin_width_cm-1": 50, "percent_of_modes": [0, 3, 8, 16, 17, 16, 12, 7, 1, 4, 0, 0, 0, 0, 8, 6, 1]}, "mean_frequency_cm-1": 322, "mean_frequency_by_element_cm-1": {"Ca": 210, "V": 334, "N": 429}, "debye_temperature_of_the_mean_frequency_K": 617, "widest_gap_cm-1": 202, "branch_groups": [{"branches": 36, "range_cm-1": [0, 505], "kinetic_energy_percent": {"Ca": 50, "N": 37, "V": 13}}, {"branches": 6, "range_cm-1": [707, 831], "kinetic_energy_percent": {"N": 78, "V": 21}}], "zero_point_energy_meV_per_atom": 59.8, "vibrational_free_energy_meV_per_atom": {"50 K": 60, "100 K": 58, "200 K": 49, "298 K": 32, "600 K": -60, "1000 K": -237}, "vibrational_entropy_J_per_K_mol_atoms": {"50 K": 0.8, "100 K": 4.5, "200 K": 13.4, "298 K": 20.8, "600 K": 36.2, "1000 K": 48.4}, "isochoric_heat_capacity_J_per_K_mol_atoms": {"50 K": 2.4, "100 K": 8.9, "200 K": 16.7, "298 K": 20.1, "600 K": 23.4, "1000 K": 24.4}, "isochoric_specific_heat_at_298_K_J_per_g_K": 0.659, "mean_on_site_force_constant_N_per_m": {"Ca": 116, "V": 479, "N": 187}, "rms_displacement_along_one_axis_at_298_K_Å": {"Ca": 0.082, "V": 0.065, "N": 0.086}, "rms_displacement_along_one_axis_at_0_K_Å": {"Ca": 0.048, "V": 0.038, "N": 0.06}, "rms_displacement_by_axis_at_298_K_Å": {"Ca": {"a": 0.083, "b": 0.084, "c": 0.078}, "V": {"a": 0.067, "b": 0.063, "c": 0.065}, "N": {"a": 0.082, "b": 0.085, "c": 0.091}}}, "structure": {"cell": {"a": 8.49, "b": 10.329, "c": 5.053}, "sites": [["Ca", "4c", 0, 0.1083, 0.25], ["Ca", "8g", 0.2138, 0.3848, 0.25], ["V", "4c", 0, 0.6973, 0.25], ["N", "4c", 0, 0.8728, 0.25], ["N", "8g", 0.1928, 0.6241, 0.25]], "relaxed_in": "r²SCAN", "starting_structure": "a measured one from the Crystallography Open Database"}, "ground_state": {"method": "r²SCAN", "program": "dft", "energy_above_hull_meV_per_atom": 0, "magnetic_order": "none"}, "notes_on_the_results": {"notes": ["The zone's boundary is listed only where a wave doubles the cell. The softest mode there has 76% of its kinetic energy on Ca and 14% on N. Ca moves furthest.", "The remaining notes are on the crystal's structure and ground state.", "At its size, the gap in r²SCAN is typically 20 to 40% too narrow, by our tests, and can be under half the real one."]}, "run_times": {"this_property": ["r²SCAN single point (14 atoms, 128 k-points): 29 s on 4 vCPUs (Intel Xeon).", "r²SCAN single point, 47 runs: from 11 s (14 atoms, 128 k-points) to 32 s (28 atoms, 64 k-points) on 16 vCPUs (AMD EPYC), summing to 17 min.", "r²SCAN single point, 35 runs: from 20 s (28 atoms, 64 k-points) to 54 s (56 atoms, 32 k-points) on 16 vCPUs (AMD EPYC), summing to 21 min.", "r²SCAN DFPT permittivity and Born charges with their ground state (14 atoms, 90 k-points, 432-point k-mesh for the density and further k-points of its own for the field's response): 3.5 min on 4 vCPUs (Intel Xeon 6975P-C).", "phonopy, phonon spectrum and thermal properties from given force constants (14 atoms): 3 s on 4 vCPUs (AMD EPYC).", "phonopy, phonon density of states from given force constants (14 atoms): 2 s on 4 vCPUs (AMD EPYC).", "phonopy, phonon dispersion from given force constants (14 atoms): 2 s on 4 vCPUs (AMD EPYC).", "Together these used 10 vCPU-hours."]}}